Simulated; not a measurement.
{"molecule": "HfI(NMe2)", "what": "How (dimethylamido)iodohafnium ionises, takes up an electron and breaks into ions, in the gas", "formula": "C2H6HfIN", "ligands": {"NMe2": "dimethylamido"}, "about": "Each species is calculated as one molecule in vacuum, in its lowest form found. Molecules are chosen to fill series, and some have never been made.", "series": ["The ions of Hf(NMe2)X, in the gas", "The ions of HfIX, in the gas", "The ions of HfI₂₋ₙ(NMe2)ₙ, in the gas", "The ions of HfI(NMe2)ₙ, in the gas", "Ions by the loss of X from Hf(NMe2)X, in the gas", "Ions by the loss of I from HfIX, in the gas", "Ions by the loss of I from HfI(NMe2)ₙ, in the gas", "Ions by the loss of NMe2 from Hf(NMe2)X, in the gas", "Ions by the loss of X from HfIX, in the gas", "Ions by the loss of NMe2 from HfI(NMe2)ₙ, in the gas"], "method": {"program": "PySCF 2.15.1, with density fitting. Our own code converges most of its orbitals, by direct minimisation, moves the atoms, and does some of its sums in a faster order.", "structures": "Relaxed in ωB97X-D3(BJ) and def2-TZVP (def2-SVP on C and H past 12 atoms), with core potentials beyond Kr, and with diffuse s and p functions for an anion. Differences of its forces gave the harmonic vibrations. Hirshfeld's charges and spins rest on spherical, spin-restricted Hartree–Fock atoms in their ground configurations, with fractional fillings.", "search": "A neutral's shapes, conformers and spins were searched with the learned potential OrbMol-v2, and then with DFT. Each ion was relaxed in its likely spins, first in def2-SVP, from the neutral's structure, from forms that the potential proposed and, with up to 8 atoms, from stretched and bent ones. NMe2⁺ also started with a hydrogen moved on to the radical's N, O or S. An ion is given in the lowest form that any start reached, even if its bonds changed. Other isomers weren't searched for, and may lie lower.", "energies": "Differences of single points on those structures, with all electrons and scalar relativity (X2C), in x2c-TZVPPall with diffuse s, p and d functions (on H, x2c-TZVPall with a diffuse s). Each electronic state is the lowest found in ωB97X-D3(BJ), and the other methods start from it. Open shells are unrestricted, and so is a singlet where that was found to lower it. The main method is ωB97M-V, whose VV10 term is added after convergence, and B2GP-PLYP is a double hybrid. Each species has the spin that is lowest in ωB97M-V, unless all three other functionals put another lower. PBE0, and r²SCAN more so, tend to spread a hole or an extra electron too widely, which makes such ions too stable. An anion counts only if it holds its electron, in ωB97M-V and at its own structure, since the energy of one that doesn't depends on the basis.", "CCSD(T)": "On BHandHLYP's determinant of the same state, in x2c-QZVPPall with diffuse s to f functions (on H, x2c-TZVPPall with diffuse s and p). The empty orbitals are cut to the natural ones with fillings over about 10⁻⁴, and MP2 adds the rest. The valence is correlated, with the outer core of groups 1 to 12 and the filled d shell of groups 13 and 14. It isn't extrapolated to a complete basis.", "shared_terms": "Every method's value includes the same spin–orbit shift, from two-component X2C with Boettger's screening, in a split-valence basis, with 30% exact and 70% non-collinear Slater exchange, whose spin part is scaled where a transition metal's spin would otherwise change. In tests that scaling itself lowered a state by up to 0.14 eV (2% of an ionisation energy), and which states had it isn't recorded. The shift can also miss much of a degenerate level's lowering, which matters most in small radicals of heavy metals. Adiabatic values and thresholds are for 0 K, with the same unscaled zero-point energies. Vertical ones have none. An affinity is positive where the anion lies below the neutral.", "neutrals_whose_search_was_refined_in_PBE0-D3(BJ)_in_dft": ["Hf(NMe2)", "HfI", "NMe2"]}, "checks_against_measurements": ["On 24 measured vertical ionisation energies of transition metals' compounds (d⁰ and d¹⁰ halides and oxides, metallocenes and two carbonyls), ωB97M-V is off by a mean of 0.22 eV (2.3%), which passes the limit of 5% that was set beforehand, as do its trends. It had no case like this one, so this counts as unchecked.", "On 23 measured adiabatic ionisation energies of transition metals' compounds (small oxides, carbonyls, Cp compounds and three monofluorides), ωB97M-V is off by a mean of 0.22 eV (2.9%), which passes the limit of 5% that was set beforehand, as do its trends. It had no case like this one, so this counts as unchecked.", "On 36 measured adiabatic electron affinities of transition metals' compounds (mostly oxides and carbonyls, with only two halides), ωB97M-V is off by a mean of 0.20 eV (9.8%), which passes the limit of 12% that was set beforehand, as do its trends. It had no case like this one, so this counts as unchecked.", "On 14 measured vertical detachment energies (two thirds of them of metal halides' closed-shell anions), ωB97M-V is off by a mean of 0.13 eV (2.7%), but that is too few to judge. It gave no value for 1 more. Its mean signed error is -2.0%, and its largest is 0.22 eV. Its differences between related molecules are 17% off, and 5 of the 5 that are clearly not zero have the right sign. The other methods' mean errors are PBE0-D3(BJ) 11.1% on 14, r²SCAN-D4 15.0% on 14, B2GP-PLYP-D3(BJ) 5.4% on 14, CCSD(T) 1.2% on 14.", "On 16 measured thresholds of dissociative ionisation (of halomethanes, three hydrides and three carbonyls), ωB97M-V is off by a mean of 0.25 eV (2.1%), which passes the limit of 3% that was set beforehand, as do its trends. It had no case like this one, so this counts as unchecked.", "Vertical affinities and the other thresholds have no check of their own."], "check_of_the_search": "120 of these molecules, of up to 25 atoms, were drawn at random and calculated again from other starts, with twice the search. Of 63 main-group ones, 59 kept their ionisation energies and adiabatic affinity within 0.05 eV (about 0.5% of an ionisation energy), and in 1 a value changed by over 0.2 eV or only one search found the ion. Of 57 with a transition metal, 54 kept their ionisation energies and adiabatic affinity within 0.05 eV (about 0.5% of an ionisation energy), and in none a value changed by over 0.2 eV or only one search found the ion.", "check_in_a_second_code": "Psi4 1.11 repeated ωB97M-V's single points for 56 small molecules drawn at random, from its own first guess and with no search for the electronic state. Of 99 adiabatic ionisation energies and affinities, 88 agree within 0.02 eV (about 0.2% of an ionisation energy, or 1% of an affinity), and 9 differ by over 0.1 eV. In 8 of those Psi4's total energies are the higher, as they would be if it stopped in a higher state. The median difference is 0.3 meV. ", "doubts": ["ωB97X-D3(BJ)'s bonds from iodine to heavy atoms are often 1 to 2% shorter than PBE0-D3(BJ)'s, and probably too short and stiff. We estimate that this lowers every method's vertical affinity and detachment energy by about 0.05 eV for each iodine, and by up to 0.3 eV (10 to 17%) in SnI4.", "Some of these results are doubtful; see the notes after them."], "ionisation": {"vertical_ionisation_energy": {"eV": {"ωB97M-V": 6.82, "PBE0-D3(BJ)": 6.6, "r²SCAN-D4": 6.62, "B2GP-PLYP-D3(BJ)": 6.61, "CCSD(T)": 6.81}, "agreement": "They agree on its sign, and span 0.22 eV (3% of ωB97M-V's).", "of_which_eV": {"spin–orbit": 0.05}}, "adiabatic_ionisation_energy": {"eV": {"ωB97M-V": 6.57, "PBE0-D3(BJ)": 6.33, "r²SCAN-D4": 6.28, "B2GP-PLYP-D3(BJ)": 6.36, "CCSD(T)": 6.6}, "agreement": "They agree on its sign, and span 0.32 eV (5% of ωB97M-V's).", "of_which_eV": {"zero-point": 0.02, "spin–orbit": 0.03}}, "the_ion's_relaxation_from_the_neutral's_structure_in_ωB97M-V_eV": -0.25, "the_orbital_that_is_emptied_in_ωB97M-V": {"percent_on": {"Hf 6s": 54, "Hf 5d": 37, "beyond the free atoms' filled and partly filled shells": 5}, "rms_radius_Å": 1.9, "without_that_electron_it_is_a": "doublet"}}, "attachment": {"vertical_electron_affinity": {"eV": {"ωB97M-V": 0.54, "PBE0-D3(BJ)": 0.6, "r²SCAN-D4": 0.61, "B2GP-PLYP-D3(BJ)": 0.54, "CCSD(T)": 0.52}, "agreement": "They agree on its sign, and span 0.09 eV (17% of ωB97M-V's).", "of_which_eV": {"spin–orbit": 0.05}}, "adiabatic_electron_affinity": {"eV": {"ωB97M-V": 0.77, "PBE0-D3(BJ)": 0.77, "r²SCAN-D4": 0.76, "B2GP-PLYP-D3(BJ)": 0.75, "CCSD(T)": 0.74}, "agreement": "They agree on its sign, and span 0.03 eV (4% of ωB97M-V's).", "of_which_eV": {"zero-point": 0.05, "spin–orbit": 0.03}}, "anion's_vertical_detachment_energy": {"eV": {"ωB97M-V": 0.87, "PBE0-D3(BJ)": 0.9, "r²SCAN-D4": 0.89, "B2GP-PLYP-D3(BJ)": 0.94, "CCSD(T)": 0.92}, "agreement": "They agree on its sign, and span 0.07 eV (8% of ωB97M-V's).", "of_which_eV": {"spin–orbit": 0.04}}, "the_ion's_relaxation_from_the_neutral's_structure_in_ωB97M-V_eV": -0.2, "the_extra_electron's_orbital_in_the_relaxed_anion_in_ωB97M-V": {"percent_on": {"Hf 5d": 91, "beyond the free atoms' filled and partly filled shells": 6}, "rms_radius_Å": 1.6, "note": "One of the two states is a broken-symmetry singlet, which can make this orbital too local.", "without_that_electron_it_is_a": "singlet"}}, "breaking": {"a_threshold_is": "The least energy that an electron has to bring, for two parts at rest in their lowest forms. An ion can appear later than that, since no barrier or rate of breaking is calculated, and attachment happens only at the molecule's resonances, which aren't calculated either. A negative threshold means that the step gives out energy. To break a bond into neutrals or an ion pair, an electron usually has to excite the molecule first, which can take several eV more than the energy given. Only the breaks that are listed were calculated, and another, such as one within a ligand or the loss of H2 or HX, may need less.", "breaks": [{"parts": [{"species": "Hf(NMe2)", "name": "(dimethylamido)hafnium", "spins": {"Hf(NMe2)": "doublet", "Hf(NMe2)⁺": "singlet"}, "in_ωB97M-V_eV": {"adiabatic ionisation energy": 5.9}, "notes": ["The lowest form found of Hf(NMe2)⁻ doesn't hold its electron in ωB97M-V."]}, {"species": "I", "name": "iodine atom", "spins": {"I": "doublet", "I⁺": "triplet", "I⁻": "singlet"}, "in_ωB97M-V_eV": {"adiabatic ionisation energy": 10.32, "adiabatic electron affinity": 2.92}}], "thresholds": [{"bond dissociation energy at 0 K": "HfI(NMe2) → Hf(NMe2) + I", "eV": {"ωB97M-V": 3.58, "PBE0-D3(BJ)": 3.72, "r²SCAN-D4": 3.79, "B2GP-PLYP-D3(BJ)": 3.84, "CCSD(T)": 3.68}, "agreement": "They agree on its sign, and span 0.26 eV (7% of ωB97M-V's).", "of_which_eV": {"zero-point": -0.03, "spin–orbit": -0.38}}, {"dissociative ionisation": "e⁻ + HfI(NMe2) → Hf(NMe2)⁺ + I + 2 e⁻", "eV": {"ωB97M-V": 9.47, "PBE0-D3(BJ)": 9.62, "r²SCAN-D4": 9.67, "B2GP-PLYP-D3(BJ)": 9.65, "CCSD(T)": 9.61}, "agreement": "They agree on its sign, and span 0.20 eV (2% of ωB97M-V's).", "of_which_eV": {"zero-point": -0.02, "spin–orbit": -0.27}, "dissociation_energy_of_HfI(NMe2)⁺_into_these_in_ωB97M-V_eV": 2.9}, {"dissociative ionisation": "e⁻ + HfI(NMe2) → Hf(NMe2) + I⁺ + 2 e⁻", "eV": {"ωB97M-V": 13.9, "PBE0-D3(BJ)": 14.08, "r²SCAN-D4": 14.18, "B2GP-PLYP-D3(BJ)": 14.11, "CCSD(T)": 13.94}, "agreement": "They agree on its sign, and span 0.28 eV (2% of ωB97M-V's).", "of_which_eV": {"zero-point": -0.03, "spin–orbit": -0.59}, "dissociation_energy_of_HfI(NMe2)⁺_into_these_in_ωB97M-V_eV": 7.33}, {"dissociative attachment": "e⁻ + HfI(NMe2) → Hf(NMe2) + I⁻", "eV": {"ωB97M-V": 0.65, "PBE0-D3(BJ)": 0.75, "r²SCAN-D4": 0.79, "B2GP-PLYP-D3(BJ)": 0.93, "CCSD(T)": 0.75}, "agreement": "They agree on its sign, and span 0.28 eV (43% of ωB97M-V's).", "of_which_eV": {"zero-point": -0.03, "spin–orbit": -0.08}, "dissociation_energy_of_HfI(NMe2)⁻_into_these_in_ωB97M-V_eV": 1.42}, {"ion pair": "e⁻ + HfI(NMe2) → Hf(NMe2)⁺ + I⁻ + e⁻", "eV": {"ωB97M-V": 6.55, "PBE0-D3(BJ)": 6.65, "r²SCAN-D4": 6.67, "B2GP-PLYP-D3(BJ)": 6.73, "CCSD(T)": 6.67}, "agreement": "They agree on its sign, and span 0.18 eV (3% of ωB97M-V's).", "of_which_eV": {"zero-point": -0.02, "spin–orbit": 0.03}}]}, {"parts": [{"species": "HfI", "name": "hafnium monoiodide", "spins": {"HfI": "doublet", "HfI⁺": "singlet", "HfI⁻": "triplet"}, "in_ωB97M-V_eV": {"adiabatic ionisation energy": 6.84, "adiabatic electron affinity": 0.81}}, {"species": "NMe2", "name": "dimethylaminyl radical", "spins": {"NMe2": "doublet", "NMe2⁺": "singlet", "NMe2⁻": "singlet"}, "in_ωB97M-V_eV": {"adiabatic ionisation energy, to NMe2⁺ (rearranged)": 5.76, "adiabatic electron affinity": 0.47}, "notes": ["NMe2⁺ has 1 stretched or broken C–H bond (1.97 Å) and 1 new N–H contact at a bonding distance (1.02 Å).", "In the search's def2-SVP, the lowest form with the neutral's bonds is a triplet 3.2 eV higher, which may not be a minimum."]}], "thresholds": [{"bond dissociation energy at 0 K": "HfI(NMe2) → HfI + NMe2", "eV": {"ωB97M-V": 4.11, "PBE0-D3(BJ)": 4.14, "r²SCAN-D4": 4.14, "B2GP-PLYP-D3(BJ)": 4.31, "CCSD(T)": 4.25}, "agreement": "They agree on its sign, and span 0.20 eV (5% of ωB97M-V's).", "of_which_eV": {"zero-point": -0.12, "spin–orbit": -0.15}}, {"dissociative ionisation": "e⁻ + HfI(NMe2) → HfI⁺ + NMe2 + 2 e⁻", "eV": {"ωB97M-V": 10.95, "PBE0-D3(BJ)": 10.86, "r²SCAN-D4": 10.79, "B2GP-PLYP-D3(BJ)": 11.07, "CCSD(T)": 11.13}, "agreement": "They agree on its sign, and span 0.34 eV (3% of ωB97M-V's).", "of_which_eV": {"zero-point": -0.12, "spin–orbit": -0.03}, "dissociation_energy_of_HfI(NMe2)⁺_into_these_in_ωB97M-V_eV": 4.38}, {"dissociative ionisation": "e⁻ + HfI(NMe2) → HfI + NMe2⁺ (rearranged) + 2 e⁻", "eV": {"ωB97M-V": 9.87, "PBE0-D3(BJ)": 10.03, "r²SCAN-D4": 10.13, "B2GP-PLYP-D3(BJ)": 10.05, "CCSD(T)": 9.98}, "agreement": "They agree on its sign, and span 0.26 eV (3% of ωB97M-V's).", "of_which_eV": {"zero-point": 0.03, "spin–orbit": -0.15}, "dissociation_energy_of_HfI(NMe2)⁺_into_these_in_ωB97M-V_eV": 3.3}, {"dissociative attachment": "e⁻ + HfI(NMe2) → HfI⁻ + NMe2", "eV": {"ωB97M-V": 3.3, "PBE0-D3(BJ)": 3.21, "r²SCAN-D4": 3.14, "B2GP-PLYP-D3(BJ)": 3.5, "CCSD(T)": 3.43}, "agreement": "They agree on its sign, and span 0.36 eV (11% of ωB97M-V's).", "of_which_eV": {"zero-point": -0.12, "spin–orbit": -0.09}, "dissociation_energy_of_HfI(NMe2)⁻_into_these_in_ωB97M-V_eV": 4.07}, {"dissociative attachment": "e⁻ + HfI(NMe2) → HfI + NMe2⁻", "eV": {"ωB97M-V": 3.64, "PBE0-D3(BJ)": 3.74, "r²SCAN-D4": 3.74, "B2GP-PLYP-D3(BJ)": 3.85, "CCSD(T)": 3.74}, "agreement": "They agree on its sign, and span 0.21 eV (6% of ωB97M-V's).", "of_which_eV": {"zero-point": -0.2, "spin–orbit": -0.15}, "dissociation_energy_of_HfI(NMe2)⁻_into_these_in_ωB97M-V_eV": 4.41}, {"ion pair": "e⁻ + HfI(NMe2) → HfI⁻ + NMe2⁺ (rearranged) + e⁻", "eV": {"ωB97M-V": 9.06, "PBE0-D3(BJ)": 9.09, "r²SCAN-D4": 9.13, "B2GP-PLYP-D3(BJ)": 9.23, "CCSD(T)": 9.17}, "agreement": "They agree on its sign, and span 0.17 eV (2% of ωB97M-V's).", "of_which_eV": {"zero-point": 0.03, "spin–orbit": -0.09}}]}], "notes": ["In ωB97M-V the lowest dissociative ionisation here is e⁻ + HfI(NMe2) → Hf(NMe2)⁺ + I + 2 e⁻, at 9.47 eV. It's the lowest in the other methods too.", "In ωB97M-V the lowest dissociative attachment here is e⁻ + HfI(NMe2) → Hf(NMe2) + I⁻, at 0.65 eV. It's the lowest in the other methods too."]}, "structures": [{"species": "HfI(NMe2)", "spin": "singlet", "⟨S²⟩_in_ωB97M-V": 0.02, "spins_relaxed": ["singlet", "triplet"], "electronic_energies_of_other_low_spins_over_this_one_eV": {"triplet": {"ωB97M-V": 0.58, "PBE0-D3(BJ)": 0.32, "r²SCAN-D4": 0.22, "B2GP-PLYP-D3(BJ)": 0.48}}, "starts_relaxed": {"by the learned potential": 50, "by DFT": 2}, "in_ωB97X-D3(BJ)": {"parts": [{"part": "Hf", "count": 1, "Hirshfeld_charge_e": 0.33}, {"part": "I", "count": 1, "distances_Å": {"Hf–I": 2.667}, "Hirshfeld_charge_e": -0.2}, {"part": "NMe2", "count": 1, "distances_Å": {"Hf–N": 1.988}, "Hirshfeld_charge_e": -0.13}], "angles_degrees": {"I–Hf–N": [137]}, "zero_point_energy_eV": 2.251, "atoms_Å": "Hf 0.000 0.000 0.000; I 2.521 0.403 -0.771; C -0.596 -2.292 2.143; N -0.960 -1.215 1.247; C -2.392 -0.929 1.248; H 0.481 -2.464 2.100; H -1.105 -3.225 1.868; H -0.865 -2.052 3.180; H -2.739 -0.618 2.240; H -2.634 -0.105 0.555; H -2.975 -1.798 0.921"}}, {"species": "HfI(NMe2)⁺", "spin": "doublet", "⟨S²⟩_in_ωB97M-V": 0.75, "starts_relaxed": {"by the learned potential": 20, "by DFT": 2}, "in_ωB97X-D3(BJ)": {"parts": [{"part": "Hf", "count": 1, "Hirshfeld_charge_e": 0.85, "Hirshfeld_spin": 0.96}, {"part": "I", "count": 1, "distances_Å": {"Hf–I": 2.584}, "Hirshfeld_charge_e": 0.04, "Hirshfeld_spin": 0.03}, {"part": "NMe2", "count": 1, "distances_Å": {"Hf–N": 1.936}, "Hirshfeld_charge_e": 0.11, "Hirshfeld_spin": 0.02}], "angles_degrees": {"I–Hf–N": [111]}, "zero_point_energy_eV": 2.271, "atoms_Å": "Hf 0.000 0.000 0.000; I 2.519 -0.555 0.156; C -0.748 -2.211 2.123; N -1.040 -1.123 1.185; C -2.476 -0.787 1.120; H 0.321 -2.418 2.131; H -1.283 -3.116 1.824; H -1.063 -1.928 3.131; H -2.840 -0.457 2.096; H -2.669 0.041 0.410; H -3.058 -1.643 0.772"}}, {"species": "HfI(NMe2)⁻", "spin": "doublet", "⟨S²⟩_in_ωB97M-V": 0.76, "spins_relaxed": ["doublet", "quartet"], "starts_relaxed": {"by the learned potential": 40, "by DFT": 5}, "in_ωB97X-D3(BJ)": {"parts": [{"part": "Hf", "count": 1, "Hirshfeld_charge_e": -0.17, "Hirshfeld_spin": 0.97}, {"part": "I", "count": 1, "distances_Å": {"Hf–I": 2.787}, "Hirshfeld_charge_e": -0.43, "Hirshfeld_spin": 0.01}, {"part": "NMe2", "count": 1, "distances_Å": {"Hf–N": 2.063}, "Hirshfeld_charge_e": -0.4, "Hirshfeld_spin": 0.02}], "angles_degrees": {"I–Hf–N": [156]}, "zero_point_energy_eV": 2.205, "atoms_Å": "Hf 0.000 0.000 0.000; I 2.417 0.829 -1.115; C -0.901 -2.210 2.122; N -1.215 -1.136 1.220; C -2.627 -0.832 1.201; H 0.174 -2.410 2.111; H -1.421 -3.146 1.848; H -1.188 -1.974 3.163; H -2.998 -0.524 2.195; H -2.833 -0.009 0.506; H -3.232 -1.697 0.875"}}], "notes_on_the_results": {"doubts": ["The spin–orbit shift, which is only rough for a transition metal's ions, is 0.59 eV for e⁻ + HfI(NMe2) → Hf(NMe2) + I⁺ + 2 e⁻ (and over 0.3 eV for 1 more threshold).", "In the reference determinant of CCSD(T), Hf(NMe2)⁺ is a mixture of spins (⟨S²⟩ is 0.42, against 0.00 for a pure singlet), which makes CCSD(T) less sure.", "In the reference determinant of B2GP-PLYP-D3(BJ), HfI is a mixture of spins (⟨S²⟩ is 1.01, against 0.75 for a pure doublet), which makes B2GP-PLYP-D3(BJ) less sure.", "In ωB97M-V, HfI⁺ is a mixture of spins (⟨S²⟩ is 0.43, against 0.00 for a pure singlet), and no energy is corrected for that.", "In the reference determinant of CCSD(T), HfI(NMe2) at the anion's structure is a mixture of spins (⟨S²⟩ is 0.51, against 0.00 for a pure singlet), which makes CCSD(T) and B2GP-PLYP-D3(BJ) less sure."]}, "run_times": ["search over shapes, conformers and spins, with the learned potential OrbMol-v2 (11 atoms): 35 s on 4 vCPUs (AMD EPYC).", "ωB97X-D3(BJ) relaxations of a neutral species, with its vibrations, and its single points in four functionals and with spin–orbit coupling, and its ions at that structure, its Hartree–Fock orbitals and its dipole in small fields, in PySCF (11 atoms): 2,359 s on 8 vCPUs (AMD EPYC).", "CCSD(T) in a quadruple-zeta basis, in PySCF, 6 runs (11 atoms): 299 to 1,985 s each on 16 vCPUs (AMD EPYC, Intel Xeon).", "search over the ions' shapes, conformers and spins, with the learned potential OrbMol-v2, 3 runs (9 to 11 atoms): 39 to 78 s each on 4 vCPUs (AMD EPYC).", "ωB97X-D3(BJ) relaxations of a cation, with its vibrations, and its single points in four functionals and with spin–orbit coupling, in PySCF (11 atoms): 1,139 s on 8 vCPUs (AMD EPYC).", "ωB97X-D3(BJ) relaxations of an anion, with its vibrations, and its single points in four functionals and with spin–orbit coupling, in PySCF (11 atoms): 2,149 s on 8 vCPUs (AMD EPYC).", "ωB97X-D3(BJ) relaxations of a neutral species, with its vibrations, and its single points in four functionals and with spin–orbit coupling, and its ions at that structure, its Hartree–Fock orbitals and its dipole in small fields, in PySCF, 4 runs (1 to 10 atoms): 43 to 1,559 s each on 4 vCPUs (AMD EPYC).", "CCSD(T) in a quadruple-zeta basis, in PySCF, 3 runs (10 atoms): 817 to 1,065 s each on 8 vCPUs (AMD EPYC, Intel Xeon).", "ωB97X-D3(BJ) relaxations of a cation, with its vibrations, and its single points in four functionals and with spin–orbit coupling, in PySCF, 4 runs (1 to 10 atoms): 61 to 953 s each on 4 vCPUs (AMD EPYC, Intel Xeon).", "ωB97X-D3(BJ) relaxations of an anion, in PySCF (10 atoms): 1,849 s on 4 vCPUs (AMD EPYC).", "CCSD(T) in a quadruple-zeta basis, in PySCF, 9 runs (1 to 9 atoms): 11 to 679 s each on 4 vCPUs (AMD EPYC, Intel Xeon).", "ωB97X-D3(BJ) relaxations of an anion, with its vibrations, and its single points in four functionals and with spin–orbit coupling, in PySCF, 3 runs (1 to 9 atoms): 39 to 788 s each on 4 vCPUs (AMD EPYC).", "a repeat of two charges' ωB97M-V single points, for the orbital between them, in PySCF, 3 runs (11 atoms): 75 to 145 s each on 8 vCPUs (AMD EPYC, Intel Xeon)."]}